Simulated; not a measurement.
{"formula": "Pb2SnS4", "space_group": "Cmmm", "property": "spin–orbit splittings at the band edges", "method": {"name": "r²SCAN with spin–orbit coupling", "program": "dft", "known_error": "In our tests on 11 semiconductors with no atom heavier than tellurium, r²SCAN's split-off energies were typically 5% under the measured ones (in Carrier and Wei, arXiv:cond-mat/0403409), while its gaps are usually too narrow, and its spin splittings have had only one test against measurement (Sakano et al., arXiv:1205.3005)."}, "notes": ["The bands, and so the gap, were made self-consistent with spin–orbit coupling, with no atom moved.", "The crystal has an inversion, which with time reversal keeps every level twofold, so no band's spins are split.", "The ground state's gap with the coupling is from another run, whose band edges were sought in another way.", "Coordinates of k are in the reciprocal axes of the conventional cell.", "The remaining notes are on the crystal's structure and ground state.", "The ground state's two gaps alone don't show whether spin–orbit coupling has inverted the bands.", "Without spin–orbit coupling, the gap in r²SCAN+rVV10 of a compound of Pb, Bi or Po can be far wider than the real one, as it is in PbTe and Bi₂Te₃.", "With spin–orbit coupling a gap in r²SCAN+rVV10 is usually too narrow, unless the bands are inverted, so it needn't be nearer the real one than the gap without."], "caution": "Some of these results are doubtful; see the notes after them.", "structure": {"cell": {"a": 8.669, "b": 11.645, "c": 3.887}, "sites": [["Pb", "4e", 0.25, 0.25, 0], ["Sn", "2c", 0.5, 0, 0.5], ["S", "4g", 0.2956, 0, 0], ["S", "4j", 0, 0.2793, 0.5]], "relaxed_in": "r²SCAN+rVV10", "starting_structure": "a calculated one from the Alexandria database"}, "values": {"r²SCAN_gap_without_the_coupling_eV": 0.43, "r²SCAN_gap_with_the_coupling_eV": 0.11, "valence_top_at": "Γ", "conduction_bottom_at": "zone-boundary point k = (0, 1, 0.5)", "valence_spin_splitting_meV": 0, "valence_spin_splitting_coefficient_α_eV_Å": 0, "conduction_spin_splitting_meV": 0, "conduction_spin_splitting_coefficient_α_eV_Å": 0}, "ground_state": {"method": "r²SCAN+rVV10", "program": "dft", "energy_above_hull_meV_per_atom": 73, "magnetic_order": "none"}, "notes_on_the_results": {"notes": ["In so narrow a gap the coupling may have inverted the bands, which this calculation doesn't check.", "Without the coupling, neither edge is a threefold level that lies clear of the other bands, so no split-off energy is given.", "The remaining notes are on the crystal's structure and ground state.", "Another structure of this formula, one built by analogy with a form of Pb₂GeS₄, in space group P2_1/c, lies 12 meV per atom below the crystal."]}, "run_times": {"this_property": ["r²SCAN single point, 2 runs (7 atoms): 5 s (54 k-points) and 8 s (240 k-points) on 4 vCPUs (Intel Xeon).", "r²SCAN single point with band energies, 2 runs (7 atoms, 120 k-points): 6 s (bands at 4 k-points) and 11 s (bands at 118 k-points) on 4 vCPUs (Intel Xeon).", "r²SCAN+SOC single point with band energies (7 atoms, 72 k-points, with a search for the band edges over many further k-points): 9 s on 16 vCPUs (Intel Xeon).", "Together these used 4.4 vCPU-minutes."]}}